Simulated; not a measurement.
{"formula": "Ag2(NH3)(N5)2", "space_group": "P2_1/c", "property": "refractive index and optical absorption", "method": {"name": "r²SCAN by independent particles, moved to HSE06's gap, without excitons, local fields, phonons or spin–orbit coupling", "program": "dft", "known_error": "In our tests on 54 crystals with direct gaps over 1.2 eV, it missed the refractive index measured below the gap by 3% on average, while Abbe numbers were about a quarter too high, and absorption near the edge was often only half the measured."}, "notes": ["Local fields, which are strong in a molecule or a molecular ion, would lower the index most along its bonds, and can halve the birefringence.", "Coordinates of k are in the reciprocal axes of the conventional cell.", "The remaining notes are on the crystal's structure and ground state.", "The gap in r²SCAN is typically 20 to 30% too narrow, by our tests."], "values": {"refractive_index_at_long_wavelengths": 1.74, "electronic_permittivity": 3.04, "refractive_index_at_589_nm": 1.77, "refractive_index_at_589_nm_by_polarisation": {"perpendicular to the ab plane": 1.67, "along b": 1.82, "along a": 1.82}, "birefringence_at_long_wavelengths": 0.137, "birefringence_at_589_nm": 0.145, "abbe_number": 40, "onset_of_direct_absorption_at_1_per_μm_eV": 4.94, "onset_above_band_gap_eV": 0.04, "onset_of_direct_absorption_at_10_per_μm_eV": 5.45, "direct_absorption_at_589_nm_per_μm": 0, "efficiency_of_an_ideal_solar_cell_0.5_μm_thick_by_direct_absorption_percent": 0.0}, "structure": {"cell": {"a": 9.047, "b": 9.049, "c": 9.928, "beta": 108.55}, "sites": [["Ag", "2a", 0, 0, 0], ["Ag", "2d", 0.5, 0, 0.5], ["Ag", "4e", 0.2405, 0.1752, 0.7447], ["N", "4e", 0.003, 0.6002, 0.1849], ["N", "4e", 0.0128, 0.0408, 0.6546], ["N", "4e", 0.1287, 0.5927, 0.9069], ["N", "4e", 0.1453, 0.1358, 0.3585], ["N", "4e", 0.1881, 0.6382, 0.6078], ["N", "4e", 0.2263, 0.0164, 0.4153], ["N", "4e", 0.3934, 0.6403, 0.4084], ["N", "4e", 0.3996, 0.5378, 0.3162], ["N", "4e", 0.4203, 0.1927, 0.1715], ["N", "4e", 0.4856, 0.0699, 0.2337], ["N", "4e", 0.495, 0.236, 0.0836], ["H", "4e", 0.1512, 0.7257, 0.6533], ["H", "4e", 0.2354, 0.6775, 0.5345], ["H", "4e", 0.2739, 0.5849, 0.6837]], "relaxed_in": "r²SCAN", "starting_structure": "a measured one from the Crystallography Open Database"}, "ground_state": {"method": "r²SCAN", "program": "dft", "energy_above_hull_meV_per_atom": 390, "magnetic_order": "none"}, "notes_on_the_results": {"notes": ["Every transition is moved up by 1.49 eV, which makes the least direct gap 4.92 eV, as in HSE06. That is also its band gap, to within 0.02 eV.", "The transition across r²SCAN's least direct gap, at a point near k = (0.25, 0, 0.08), is forbidden or nearly so: its Kane energy 2|p|²/m is under 0.01 eV. The first transition at that point whose mean Kane energy is 1 eV or more lies 2.06 eV higher.", "The polarisations' onsets lie close together: their spread, from where one reaches 1 per μm to where all do, is 0.05 eV.", "Up to 12 eV, the mean ε₂, smoothed by 0.1 eV, has peaks of 1.2 at 5.6 eV, 2.3 at 7.0 eV and 7.2 at 8.7 eV.", "The onsets share the error of HSE06's gap. In our tests on crystals other than halides to which it gave 4 to 6 eV, HSE06 missed 14 measured band gaps by 0.4 eV on average, nearly always too narrow, and 28 edges of absorption by as much, either way."]}, "run_times": {"this_property": ["HSE06 single point with band energies (64 atoms, 8 k-points, bands at 6 k-points): 70 s on 32 vCPUs (Intel Xeon).", "r²SCAN single point with independent-particle optics (64 atoms, 3×3×3 k-mesh, 365 bands, k·p interpolation between the k-points): 97 s on 16 vCPUs (Intel Xeon).", "r²SCAN single point with independent-particle optics (64 atoms, 3×3×3 k-mesh, 1 k-point for the optics, 95 empty bands): 48 s on 16 vCPUs (Intel Xeon).", "Together these used 76 vCPU-minutes."]}}